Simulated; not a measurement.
{"formula": "Y2CoAs", "space_group": "Amm2", "property": "electric field gradients and quadrupole couplings", "method": {"name": "r²SCAN", "program": "dft", "known_error": "In our tests on 74 crystals, none a known magnet or with a U, 83 quadrupole couplings lay typically 10% from the measured ones, but small ones can be far off, and in four salts with nearly degenerate d orbitals Fe's Mössbauer splittings were mostly 1.6 to 3 times too large."}, "notes": ["The gradients are for atoms at rest. Vzz is the tensor's principal value of largest size. A coupling is the size of eQVzz/h, for the isotope's tabulated quadrupole moment Q (Stone, IAEA, INDC(NDS)-0833, 2021). A site's number counts its element's sites in the structure's order.", "The remaining notes are on the crystal's structure and ground state.", "r²SCAN puts the magnetic metals Cr, Fe and Co too low in energy beside many of their compounds, so one that has been made can seem unstable, most of all where that element is among its competing phases.", "r²SCAN can give a metal moments that are too large, or that the real one lacks, and can choose the wrong order."], "caution": "Some of these results are doubtful; see the notes after them.", "values": {"sites": {"Y1": {"Vzz_1e21_V_per_m2": -4.42, "asymmetry": 0.09}, "Y2": {"Vzz_1e21_V_per_m2": 4.65, "asymmetry": 0.16}, "Co": {"Vzz_1e21_V_per_m2": -4.37, "asymmetry": 0.68, "isotope": "59Co", "quadrupole_coupling_size_MHz": 44.4, "highest_NQR_line_MHz": 9.05}, "As": {"Vzz_1e21_V_per_m2": -5.94, "asymmetry": 0.19, "Vzz_axis": "along b", "isotope": "75As", "quadrupole_coupling_size_MHz": 44.6, "highest_NQR_line_MHz": 22.5}}}, "structure": {"cell": {"a": 4.09, "b": 3.946, "c": 10.733}, "sites": [["Y", "2a", 0, 0, 0], ["Y", "2b", 0.5, 0, 0.281], ["Co", "2a", 0, 0, 0.723], ["As", "2b", 0.5, 0, 0.5689]], "relaxed_in": "r²SCAN", "starting_structure": "a calculated one from the Alexandria database"}, "ground_state": {"method": "r²SCAN", "program": "dft", "energy_above_hull_meV_per_atom": 97, "magnetic_order": "antiferromagnetic"}, "notes_on_the_results": {"notes": ["By Löwdin's projections, As's p orbital along the axis of Vzz holds 1.38 electrons, and the two across it 1.35 each on average. These counts move charge from anions to cations, so they compare only between sites with like neighbours, and to about 0.03 electron. In our tests an imbalance of under 0.2 electron followed the gradient poorly.", "At Y1, Y2 and Co, a coarser mesh of k-points may change the gradient by up to a quarter, or by 0.04 × 10²¹ V/m² where it is small.", "The gradients are those of the magnetic state, whose order, uneven filling of the orbitals or slight distortion can give a site a gradient or an asymmetry that the structure's symmetry forbids. Where it makes a site's atoms differ, the largest is given. Vzz runs from +4.19 to +4.65 at Y2. An NQR line leaves out the hyperfine field of that order, which would split it.", "The remaining notes are on the crystal's structure and ground state.", "In its magnetic order, a distortion shifts atoms by up to 0.02 Å, which is averaged out in the structure that is given."]}, "run_times": {"this_property": ["r²SCAN single point with electric field gradients, 2 runs (16 atoms, spin-polarised): 80 s (300 k-points) and 1.8 min (576 k-points) on 16 vCPUs (AMD EPYC).", "r²SCAN single point (16 atoms, 640 k-points, spin-polarised): 3.9 min on 16 vCPUs (Intel Xeon).", "Together these used 1.9 vCPU-hours."]}}